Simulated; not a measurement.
{"formula": "Mg3O(OH)4", "space_group": "P-3m1", "property": "electric field gradients and quadrupole couplings", "method": {"name": "r²SCAN+rVV10", "program": "dft", "known_error": "In our tests on 74 crystals, 83 quadrupole couplings of various elements lay typically 10% from the measured ones, and within 25% four times in five, though small ones can be far off."}, "notes": ["The gradients are for atoms at rest. Vzz is the tensor's principal value of largest size. A coupling is the size of eQVzz/h, for the isotope's tabulated quadrupole moment Q (Stone, IAEA, INDC(NDS)-0833, 2021). A site's number counts its element's sites in the structure's order.", "Our tests had no ²H. Where water or a CH₃, NH₃ or NH₄ group turns, a measured coupling is an average, and can be far smaller.", "The remaining notes are on the crystal's structure and ground state.", "The gap in r²SCAN+rVV10 is typically 20 to 30% too narrow, by our tests."], "structure": {"cell": {"a": 3.078, "c": 11.932}, "sites": [["Mg", "1a", 0, 0, 0], ["Mg", "2d", "1/3", "2/3", 0.3988], ["O", "1b", 0, 0, 0.5], ["O", "2d", "1/3", "2/3", 0.0878], ["O", "2d", "1/3", "2/3", 0.6889], ["H", "2d", "1/3", "2/3", 0.1681], ["H", "2d", "1/3", "2/3", 0.7693]], "relaxed_in": "r²SCAN+rVV10", "starting_structure": "a calculated one from the Materials Project"}, "values": {"sites": {"Mg1": {"Vzz_1e21_V_per_m2": 0.37, "asymmetry": 0.0, "Vzz_axis": "along c", "isotope": "25Mg", "quadrupole_coupling_size_MHz": 1.79, "highest_NQR_line_MHz": 0.538}, "Mg2": {"Vzz_1e21_V_per_m2": 0.34, "asymmetry": 0.0, "Vzz_axis": "along c", "isotope": "25Mg", "quadrupole_coupling_size_MHz": 1.65, "highest_NQR_line_MHz": 0.496}, "O1": {"Vzz_1e21_V_per_m2": -1.77, "asymmetry": 0.0, "isotope": "17O", "quadrupole_coupling_size_MHz": 1.09, "highest_NQR_line_MHz": 0.328}, "O2": {"Vzz_1e21_V_per_m2": 13.5, "asymmetry": 0.0, "isotope": "17O", "quadrupole_coupling_size_MHz": 8.38, "highest_NQR_line_MHz": 2.51}, "O3": {"Vzz_1e21_V_per_m2": 13.6, "asymmetry": 0.0, "isotope": "17O", "quadrupole_coupling_size_MHz": 8.43, "highest_NQR_line_MHz": 2.53}, "H1": {"Vzz_1e21_V_per_m2": 4.59, "asymmetry": 0.0, "isotope": "2H", "quadrupole_coupling_size_MHz": 0.317, "highest_NQR_line_MHz": 0.238}, "H2": {"Vzz_1e21_V_per_m2": 4.49, "asymmetry": 0.0, "isotope": "2H", "quadrupole_coupling_size_MHz": 0.31, "highest_NQR_line_MHz": 0.233}}}, "ground_state": {"method": "r²SCAN+rVV10", "program": "dft", "energy_above_hull_meV_per_atom": 17, "magnetic_order": "none"}, "run_times": {"this_property": ["r²SCAN+rVV10 single point with electric field gradients (12 atoms, 576 k-points): 13 s on 4 vCPUs (Intel Xeon)."]}}